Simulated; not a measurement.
{"formula": "C6H5NO7PbS", "space_group": "P-1", "property": "refractive index and optical absorption", "method": {"name": "r²SCAN+rVV10 by independent particles, moved to HSE06's gap, without excitons, local fields, phonons or spin–orbit coupling", "program": "dft", "known_error": "In our tests on 54 crystals with direct gaps over 1.2 eV, it missed the refractive index measured below the gap by 3% on average, while Abbe numbers were about a quarter too high, and absorption near the edge was often only half the measured."}, "notes": ["Local fields would lower the index and the absorption most for light polarised perpendicular to its chains. If p, d or f levels of Pb form a band edge, spin–orbit coupling mixes them, which can brighten a weak or forbidden transition, though not one that parity forbids, and can shrink the spread between polarisations.", "The onsets share the error of HSE06's gap. In our tests on 150 semiconductors to which it gave 1 to 4 eV, HSE06 missed the measured gap by 0.3 eV on average, and was up to about 1 eV too narrow in ionic ones.", "Coordinates of k are in the reciprocal axes of the conventional cell.", "The remaining notes are on the crystal's structure and ground state.", "The gap in r²SCAN+rVV10 is typically 20 to 30% too narrow, by our tests."], "structure": {"cell": {"a": 5.376, "b": 7.051, "c": 12.454, "alpha": 88.55, "beta": 85.86, "gamma": 74.4}, "sites": [["N", "2i", 0.0007, 0.2231, 0.4827], ["H", "2i", 0.0678, 0.8077, 0.7066], ["H", "2i", 0.1702, 0.0895, 0.2149], ["H", "2i", 0.3124, 0.0819, 0.6387], ["H", "2i", 0.3788, 0.4776, 0.438], ["H", "2i", 0.4214, 0.3421, 0.2554], ["Pb", "2i", 0.2027, 0.6914, 0.943], ["C", "2i", 0.0292, 0.7038, 0.41], ["C", "2i", 0.0879, 0.5568, 0.2006], ["C", "2i", 0.1194, 0.2784, 0.7662], ["C", "2i", 0.1527, 0.2069, 0.6626], ["C", "2i", 0.2406, 0.5451, 0.3801], ["C", "2i", 0.2662, 0.4713, 0.2779], ["O", "2i", 0.0184, 0.8586, 0.7798], ["O", "2i", 0.1128, 0.4876, 0.103], ["O", "2i", 0.1705, 0.1019, 0.9539], ["O", "2i", 0.1786, 0.7102, 0.5775], ["O", "2i", 0.2004, 0.0996, 0.4522], ["O", "2i", 0.4629, 0.3023, 0.8973], ["O", "2i", 0.5039, 0.9836, 0.8133], ["S", "2i", 0.3318, 0.1588, 0.8631]], "relaxed_in": "r²SCAN+rVV10", "starting_structure": "a measured one from the Crystallography Open Database"}, "values": {"refractive_index_at_long_wavelengths": 1.93, "electronic_permittivity": 3.79, "refractive_index_at_589_nm": 2.05, "refractive_index_at_589_nm_by_polarisation": {"at 35° from b": 1.67, "at 45° from a": 1.98, "at 19° from c": 2.52}, "birefringence_at_long_wavelengths": 0.591, "birefringence_at_589_nm": 0.85, "abbe_number": 7.1, "onset_of_direct_absorption_at_1_per_μm_eV": 2.99, "onset_above_band_gap_eV": 0.11, "onset_of_direct_absorption_at_10_per_μm_eV": 3.02, "direct_absorption_at_589_nm_per_μm": 0, "efficiency_of_an_ideal_solar_cell_0.5_μm_thick_by_direct_absorption_percent": 4.5}, "ground_state": {"method": "r²SCAN+rVV10", "program": "dft", "energy_above_hull_meV_per_atom": 331, "magnetic_order": "none"}, "notes_on_the_results": {"notes": ["Every transition is moved up by 0.71 eV, which makes the least direct gap 2.99 eV, as in HSE06. The band gap in HSE06 is 2.89 eV, and without phonons nothing is absorbed between the two.", "The transition across r²SCAN+rVV10's least direct gap, at a point near k = (0.29, 0.41, −0.06), is weak: its Kane energy 2|p|²/m is 0.93 eV, as a mean over polarisations. The first transition at that point whose mean Kane energy is 1 eV or more lies 2.19 eV higher. But absorption is strong just above that gap, so the transition across the least direct gap doesn't describe the edge.", "Some polarisation reaches 1 per μm at 2.99 eV, and at 3.87 eV all of them do, a spread of 0.88 eV. The first polarisation lies at 19° from c and the last at 56° from b, 46° apart.", "Up to 10 eV, the mean ε₂, smoothed, has peaks of 4.8 at 3.3 eV, 1.9 at 5.2 eV, 4.1 at 5.8 eV and 2.7 at 6.6 eV.", "The mean indices, the absorption, its onsets and the efficiency are from n and k averaged over the three principal polarisations, whose permittivities are the eigenvalues of the complex tensor. The electronic permittivity is the mean of those eigenvalues in the static limit, and so needn't be the mean index squared.", "Sunlight (AM1.5G) offers 2.5 mA/cm² above the band gap of 2.89 eV, of which a film 500 nm thick on a mirror, with no reflection at its front, absorbs 1.9 by direct transitions. With only the radiative loss of a perfect absorber with that gap, a film's efficiency would be 4.5%.", "At photon energies where a polarisation has a negative ε₁ and an ε₂ under 0.05, it reflects light and hardly absorbs it, so its k counts as zero in the absorption, the onsets and the efficiency.", "The remaining notes are on the crystal's structure and ground state.", "Its volume ends 5% smaller than in the measured structure from which it began. The calculation leaves out thermal and zero-point expansion."]}, "run_times": {"this_property": ["HSE06 single point with band energies (42 atoms, 30 k-points, bands at 8 k-points): 41 s on 32 vCPUs (AMD EPYC).", "r²SCAN+rVV10 single point with independent-particle optics, 2 runs (42 atoms, 40 k-points): 44 s (1 k-point for the optics, 56 empty bands) and 5.6 min (107 empty bands) on 16 vCPUs (AMD EPYC).", "Together these used 2.1 vCPU-hours."]}}